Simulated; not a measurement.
{"formula": "CrAm2TaO6", "space_group": "C2/m", "property": "band gap", "method": {"name": "HSE06, without phonons or spin–orbit coupling", "program": "our DFT code", "known_error": "We have no test on such magnets, and in our tests on four magnetic dioxides of actinides HSE06 missed the measured gap by 0.3 eV on average."}, "notes": ["With americium this gap may depend on the code: in our one test, of its diiodide, VASP's was 0.4 eV narrower than our DFT code's.", "HSE06 with spin–orbit coupling isn't set up here for magnets.", "Spin–orbit coupling, which is left out, splits a partly filled f shell, and may change this gap markedly.", "The remaining notes are on the crystal's structure and ground state.", "Nearly all the compounds of Am from which the hull is built are copies of like elements' compounds, so a missing competing phase is likelier than usual.", "A partly filled 5f shell has several states in r²SCAN, and a calculation can end in one that is up to 0.1 eV per atom above the lowest, with another gap and another ranking of the magnetic orders. In our tests against measurement, r²SCAN bound trivalent americium too weakly, by about 0.8 eV for each Am atom, and tetravalent by 0.4. So it can make americium divalent where it really isn't.", "The ground state's moments on americium are the spins alone, without the orbital moments that spin–orbit coupling brings. In trivalent americium, the usual kind, the orbital moment cancels the spin, so americium may really have no moment.", "r²SCAN puts the filled 5f levels of americium too high and the empty ones too low, which can close a gap, and then makes its magnetic order unreliable.", "r²SCAN+U can choose the wrong magnetic order, or give one to a crystal that really has none."], "caution": "Some of these results are doubtful; see the notes after them.", "values": {"band_gap_eV": 0.51, "gap_type": "direct", "valence_top_at": "Γ", "conduction_bottom_at": "Γ", "least_direct_gap_eV": 0.51, "band_gap_with_spin_orbit_eV": null, "sizes_of_the_largest_moments_within_atomic_spheres_μB": {"Am": 6.19, "Cr": 2.37}}, "structure": {"cell": {"a": 9.639, "b": 5.553, "c": 5.616, "beta": 125.51}, "sites": [["Cr", "2a", 0, 0, 0], ["Am", "4i", 0.2513, 0, 0.7591], ["Ta", "2d", 0, 0.5, 0.5], ["O", "4i", 0.2497, 0, 0.3143], ["O", "8j", 0.0347, 0.2493, 0.7849]], "relaxed_in": "r²SCAN+U (U = 1 eV on Cr)", "starting_structure": "a guess, made by putting other elements into another crystal's structure, with its cell estimated from like compounds, by learned potentials and a fit to DFT's volumes"}, "ground_state": {"method": "r²SCAN+U", "program": "our DFT code", "energy_above_hull_meV_per_atom": 31, "band_gap_eV": 0.0, "band_gap_with_spin_orbit_eV": 0.0, "magnetic_order": "ferrimagnetic"}, "notes_on_the_results": {"notes": ["Both edges belong to the majority spin.", "HSE06 can hold up moments and open a false gap in a compound of a 4d or 5d metal that is really a metal, as many ruthenates and molybdates are.", "The structure was relaxed as a metal's, since r²SCAN+U leaves it no gap.", "The remaining notes are on the crystal's structure and ground state.", "The lowest calculated mixture of competing phases rests on the fitted energy of Cr, with which that metal's compounds are usually off by 0.1 eV for each of its atoms, and seldom by over 0.3. Alloys and other metal-rich compounds of Cr are left out in r²SCAN+U, and one of them might lower the mixture.", "The crystal comes out as a metal with its U, which suits insulators: a U favours moments, and an order of charges or orbitals that would open a gap can be missed.", "Spin–orbit coupling takes the ground state's density of states at the Fermi level from 0.08 to 0.05 per eV per atom."]}, "run_times": {"this_property": ["Our DFT code, HSE06 single point with band energies, 2 runs (10 atoms, 5×5×5 k-mesh, spin-polarised): 3.2 min (bands at 5 k-points) and 5.0 min (bands at 10 k-points) on 16 vCPUs (Intel Xeon).", "Our DFT code, PBEsol+U single point (10 atoms, 3×3×3 k-mesh, spin-polarised): 11 s on 4 vCPUs (Intel Xeon).", "Our DFT code, HSE06 single point (10 atoms, 5×5×5 k-mesh, spin-polarised): 2.5 min on 16 vCPUs (Intel Xeon).", "Together these used 2.9 vCPU-hours."]}}